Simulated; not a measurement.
{"formula": "LaYCu2O4", "space_group": "P-3m1", "property": "relaxed structure and formation energy", "method": {"name": "r²SCAN", "program": "dft", "known_error": "On oxides and halides in our tests, it missed measured formation enthalpies by 0.07 eV per atom and volumes by 1% on average. Its competing phases and elements may have used any of our builds. Put on one zero, their energies agreed within 0.13 meV per atom in nine of ten, but about one magnetic run in fifty ended in another state."}, "notes": ["The hull is built from a list of measured and predicted phases of these elements, in the same method. Most of those were relaxed by a learned potential and then loosely by DFT, which in a few left the potential's cell as it was.", "In our tests the cohesive energies of 22 transition metals missed by 0.4 eV per atom on average, and a compound carries its elements' errors in proportion.", "A label such as O1 counts that element's sites, in the structure's order.", "The formation energy is relative to double hcp La, hcp Y (ferromagnetic in r²SCAN, unlike the real metal; the moments lower that metal by about 40 meV per Y atom), fcc Cu and O₂ molecules.", "Our list of phases has no other structure of this formula, so none was compared.", "r²SCAN binds monovalent Cu in oxides too weakly against divalent Cu and the metal, by about 0.1 eV for each Cu atom in our test against measurement. So it makes Cu₂O unstable against CuO and Cu, though the real one is stable.", "r²SCAN puts Cu's and Ag's filled d levels too high, so such a compound's gap is typically 0.8 to 1.5 eV too narrow, and can close."], "caution": "Some of these results are doubtful; see the notes after them.", "structure": {"cell": {"a": 3.696, "c": 11.311}, "sites": [["La", "1a", 0, 0, 0], ["Y", "1b", 0, 0, 0.5], ["Cu", "2d", "1/3", "2/3", 0.2571], ["O", "2d", "1/3", "2/3", 0.0979], ["O", "2d", "1/3", "2/3", 0.4162]], "relaxed_in": "r²SCAN", "before_relaxation": {"source": "a calculated one from the Open Quantum Materials Database", "space_group": "P-3m1", "cell": {"a": 3.652, "c": 11.421}, "sites": [["La", "1a", 0, 0, 0], ["Y", "1b", 0, 0, 0.5], ["Cu", "2d", "1/3", "2/3", 0.2565], ["O", "2d", "1/3", "2/3", 0.0984], ["O", "2d", "1/3", "2/3", 0.4146]]}}, "values": {"formation_energy_eV_per_atom": -2.509, "energy_above_hull_meV_per_atom": 55, "cohesive_energy_eV_per_atom": 5.91, "band_gap_eV": 2.87, "gap_is_direct": false, "least_direct_gap_eV": 2.9, "density_g_per_cm3": 5.2, "volume_Å3_per_atom": 16.73, "magnetic_order": "none", "dimensions_of_bonding": 3, "is_polar": false, "nearest_neighbours_Å": {"Cu–O": 1.8, "Y–O": 2.33, "La–O": 2.4}, "neighbours": {"La": "6 O at 2.40 Å [LaO₆ octahedron, angles 80 to 100°]", "Y": "6 O at 2.33 Å", "Cu": "2 O at 1.80 Å (180° apart)", "O1": "1 Cu at 1.80 Å and 3 La at 2.40 Å", "O2": "1 Cu at 1.80 Å and 3 Y at 2.33 Å"}, "shortest_distances_of_other_pairs_Å": {"Y–Cu": 3.48, "La–Cu": 3.61, "La–La": 3.7, "Y–Y": 3.7, "Cu–Cu": 3.7}, "lowest_mixture_of_other_formulas": [{"formula": "La2CuO4", "space_group": "I4/mmm", "share_of_atoms": 0.438, "formation_energy_eV_per_atom": -2.874, "structure_is_from": "the Materials Project"}, {"formula": "Y2O3", "space_group": "Ia-3", "share_of_atoms": 0.312, "formation_energy_eV_per_atom": -3.871, "structure_is_from": "the Materials Project"}, {"formula": "CuO", "space_group": "C2/c", "share_of_atoms": 0.125, "formation_energy_eV_per_atom": -0.771, "structure_is_from": "the Materials Project"}, {"formula": "Cu", "share_of_atoms": 0.125}], "energy_above_that_mixture_meV_per_atom": 55}, "notes_on_the_results": {"notes": ["A learned potential took the relaxation's first steps, and DFT finished it. Its relaxation looked for no distortion of lower symmetry, except any that an order of spins or orbitals brings. A separate calculation of its harmonic phonons, in the same method, gave an imaginary mode. That may mean that the crystal would distort at 0 K. These values are for the structure as given.", "Through its 6 O, La shares edges with 6 La. Through its 6 O, Y shares edges with 6 Y. That count leaves out Cu.", "No moments survive from a start with parallel spins.", "The band gap is indirect, from K to M. The least direct gap lies at M."]}, "run_times": {"relaxation_and_ground_state": ["The learned potential PET-MAD, first guess at the structure, which DFT may not use (8 atoms): 16 s on 4 vCPUs (AMD EPYC).", "r²SCAN single point, 2 runs (8 atoms): 10 s (72 k-points, spin-polarised) and 14 s (400 k-points) on 4 vCPUs (AMD EPYC).", "r²SCAN relaxation (8 atoms, 72 k-points, 5 steps): 10 s on 4 vCPUs (AMD EPYC).", "r²SCAN single point with band energies, 2 runs (8 atoms, 72 k-points): 10 s (bands at 33 k-points) and 11 s (bands at 77 k-points) on 4 vCPUs (AMD EPYC).", "Together these used 4.7 vCPU-minutes."]}}